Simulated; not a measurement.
{"formula": "Ba3(BO3)P", "space_group": "P6_3/mmc", "property": "point defect", "of": {"defect": "S on P's site"}, "method": {"name": "r²SCAN supercell at one k-point, searched from several starting structures in PBEsol, relaxed in VASP, given its energies by single points in our DFT code, corrected for its size, and set against HSE06's band edges", "program": "VASP 6.6.1 for the supercells' structures, with our DFT code for their energies, our DFT code for the band edges and the permittivity, and pydefect 0.10.1 for the correction", "known_error": "Twenty donors' levels were 0.15 eV from measured ones on average, but the seven deeper than 0.1 eV were 0.4 off and the worst 1.4; formation energies were 0.5 eV off for Schottky and Frenkel pairs, nearly all in halides, and a like calculation of neutral oxygen vacancies was 0.8 eV off. All those tests but the oxygen vacancies' had VASP's energies for the supercells, and not our DFT code's. The cells weren't relaxed again in our DFT code, which would usually change the energies only slightly."}, "notes": ["Charges from +1 to −1 were calculated, in a supercell of 48 atoms whose images lie 9.6 Å apart. There, at one mean-value k-point, away from Γ, VASP relaxed ten defect structures with PBEsol, and then, with r²SCAN, the best at each charge that the defect held. A relaxation stops, often at its first step in the second functional, once it is predicted to gain under 4 meV more in the first or 8 meV in the second, and that gain is counted. One that runs out of steps may have up to 50 meV left. The size correction (after Kumagai and Oba) uses a static permittivity of 14.5 to 15.4 by axis.", "Only the nearest neighbours are listed, so longer bonds may be left out.", "The remaining notes are on the crystal's structure and ground state.", "The gap in r²SCAN is typically 20 to 30% too narrow, by our tests."], "caution": "Some of these results are doubtful; see the notes after them.", "values": {"host_band_gap_eV": 2.27, "stable_charges": [1, 0], "further_charges_may_be_stable": true, "transition_levels": [{"charges": "+1/0", "above_valence_band_eV": 2.21, "below_conduction_band_eV": 0.06, "kind": "shallow donor"}], "formation_energy_with_fermi_level_at_valence_band_top_eV": {"+1": -1.15, "0": 1.06}, "formation_energy_with_fermi_level_in_mid_gap_eV": -0.01, "growth_for_these_energies": {"favours_the_defect": "most", "chemical_potentials_from_elements_at_0_K_eV": {"S": -4.56, "P": -2.93}, "in_equilibrium_with": ["solid Ba₃(BO₃)₂ from our own calculations", "solid BaB₆ from the Materials Project", "solid BaO from the Materials Project", "solid BaS from the Materials Project"]}}, "structure": {"cell": {"a": 5.515, "c": 13.615}, "sites": [["Ba", "2b", 0, 0, 0.25], ["Ba", "4f", "1/3", "2/3", 0.5989], ["B", "2c", "1/3", "2/3", 0.25], ["P", "2a", 0, 0, 0], ["O", "6h", 0.4785, 0.957, 0.25]], "relaxed_in": "r²SCAN", "starting_structure": "a measured one from the Crystallography Open Database"}, "ground_state": {"method": "r²SCAN", "program": "our DFT code", "energy_above_hull_meV_per_atom": 0, "magnetic_order": "none"}, "notes_on_the_results": {"notes": ["Aligned by the mean electrostatic potential, HSE06's valence-band top lies 0.34 eV below r²SCAN's, and its conduction-band bottom 0.21 eV above r²SCAN's, whose gap is 1.73 eV with the supercell's settings. Unless it is said below, a deep level stays put while those edges move, so its depth changes by that edge's shift.", "The formation energies and levels are from single points in our DFT code with r²SCAN, at the same k-point, on the structures that VASP relaxed: the perfect cell's and the defect's at a charge of +1. The elements' energies are our DFT code's too, as the chemical potentials are. The structures, the spins, the orbitals that decide which states count and the band masses are VASP's. So are r²SCAN's own gap and band edges above.", "The level (+1/0) is shallow: no deeper state of its electron was found by a search that began in PBEsol, and a hydrogen-like model with a calculated band mass of 0.92 free-electron masses binds it by roughly 0.057 eV.", "At a charge of +1, it has 8 Ba at 3.47 to 3.50 Å, where P had 8 Ba at 3.40 to 3.46 Å.", "At a charge of −1 the extra electrons spread widely from each of the search's usual starting structures that settled in PBEsol, whose conduction band lies too low. So four distorted starting structures were relaxed again at a k-point where that band lies 0.16 eV higher. None gave a settled structure with those electrons localised in the gap. A DX centre isn't ruled out.", "O₂ is taken as no richer than at 1000 K and 1 bar, and all else is at 0 K. With the Fermi level less than 1.15 eV above the valence-band top its energy is below zero, so it would form until it had pushed the Fermi level back."]}, "run_times": {"this_property": ["Our DFT code, r²SCAN single point, 3 runs: from 7 s (16 atoms, 32 k-points) to 41 s (48 atoms, 1 k-point, charged cell) on 4 vCPUs, summing to 78 s.", "Our DFT code, HSE06 single point with band energies (16 atoms, 32 k-points, bands at 1 k-point): 40 s on 16 vCPUs (AMD EPYC).", "Our DFT code, r²SCAN single point with band energies (16 atoms, 81 k-points, bands at 4 k-points): 11 s on 4 vCPUs (AMD EPYC).", "Our DFT code, r²SCAN DFPT Γ-point phonons, permittivity and Born charges with their ground state (16 atoms, 50 k-points, further k-points of its own for the field's response): 51 s on 16 vCPUs (AMD EPYC).", "pydefect, finite-size charge corrections, 9 runs: 2 s each on 4 vCPUs, summing to 18 s.", "Its runs, timed or not, include those on the perfect crystal, and any on an element, but not those behind its hull of competing phases."]}}